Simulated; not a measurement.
{"formula": "Ba3Zr2VO9", "space_group": "C2/m", "property": "electronic permittivity and Born charges", "method": {"name": "HSE06 perturbation theory, with the ions held, on the structure from r²SCAN+U (U = 1 eV on V), in its magnetic order and averaged over that order's domains", "program": "dft", "known_error": "In our tests of HSE06 on 15 magnetic insulators, beside four in which it gave no value or didn't finish, the electronic permittivity was typically 6% from the measured one, and no crystal's mean error was much over 10%, except in two compounds of Eu, whose values were 20 and 51% too high."}, "notes": ["The indices and the reflectance, at normal incidence, hold well below the gap and above the vibrations, and the polarisability is by Clausius and Mossotti's relation. A single permittivity is a mean over directions, and the single index and the reflectance follow from the mean electronic permittivity. The principal indices are listed lowest first, and the birefringence is their spread.", "Tensors have x along a and y in the plane of a and b, and a Born tensor is that of the atom at its site's listed position, with a row for each direction of the field. An element's sites are numbered in the structure's order.", "The structure's stability wasn't tested in HSE06.", "The remaining notes are on the crystal's structure and ground state.", "r²SCAN+U can choose the wrong magnetic order, or give one to a crystal that really has none.", "A U can give moments to a compound with one d electron that really has none, as it does the metal SrVO₃, and VO₂, whose ions really pair.", "With a U, an order of the d orbitals can distort a crystal far more than it really does."], "caution": "Some of these results are doubtful; see the notes after them.", "values": {"electronic_permittivity": 4.7, "refractive_index": 2.17, "principal_refractive_indices": [2.151, 2.154, 2.196], "birefringence": 0.045, "reflectance_below_the_gap": 0.136, "electronic_polarisability_Å3_per_formula_unit": 27.6, "electronic_permittivity_tensor": [[4.75, 0, 0.09], [0, 4.64, 0], [0.09, 0, 4.7]], "born_charges_e": [{"site": "Ba1", "mean": 2.75, "tensor": [[2.6, 0, 0.17], [0, 2.68, 0], [-0.04, 0, 2.97]]}, {"site": "Ba2", "mean": 2.72, "tensor": [[2.83, 0, -0.03], [0, 2.72, 0], [0.08, 0, 2.61]]}, {"site": "Zr", "mean": 6.25, "tensor": [[6.18, 0, 0.04], [0, 6.17, 0], [0.08, 0, 6.38]]}, {"site": "V", "mean": 5.91, "tensor": [[6.57, 0, 0.82], [0, 5.43, 0], [0.78, 0, 5.72]]}, {"site": "O1", "mean": -2.96, "tensor": [[-3.73, 0, -1.4], [0, -1.99, 0], [-1.47, 0, -3.15]]}, {"site": "O2", "mean": -3.0, "tensor": [[-2.55, 0.74, 0.6], [0.73, -3.31, -1.11], [0.64, -1.18, -3.13]]}, {"site": "O3", "mean": -3.09, "tensor": [[-4.28, 0, -1.65], [0, -1.93, 0], [-1.62, 0, -3.05]]}, {"site": "O4", "mean": -2.87, "tensor": [[-2.45, -0.86, 0.62], [-0.86, -3.36, 1.16], [0.59, 1.13, -2.79]]}]}, "structure": {"cell": {"a": 10.038, "b": 5.851, "c": 7.137, "beta": 90.82}, "sites": [["Ba", "2a", 0, 0, 0], ["Ba", "4i", 0.334, 0, 0.3362], ["Zr", "4i", 0.3341, 0, 0.826], ["V", "2c", 0, 0, 0.5], ["O", "2b", 0, 0.5, 0], ["O", "4e", 0.25, 0.25, 0], ["O", "4i", 0.1522, 0, 0.6569], ["O", "8j", 0.0844, 0.2442, 0.3409]], "relaxed_in": "r²SCAN+U (U = 1 eV on V)", "starting_structure": "a calculated one from the Alexandria database"}, "ground_state": {"method": "r²SCAN+U", "program": "dft", "energy_above_hull_meV_per_atom": 28, "magnetic_order": "antiferromagnetic"}, "notes_on_the_results": {"notes": ["Where the gap without exact exchange is narrow or closed, as it is here, HSE06's electronic permittivity can be far off.", "The remaining notes are on the crystal's structure and ground state.", "The crystal's relaxation began in space group P-3m1 with 15 atoms in the primitive cell, and didn't keep that symmetry.", "The lowest calculated mixture of competing phases rests on the fitted energy of V, with which that metal's compounds are usually off by 0.1 eV for each of its atoms, and seldom by over 0.3. Alloys and other metal-rich compounds of V are left out in r²SCAN+U, and one of them might lower the mixture."]}, "run_times": {"this_property": ["HSE06 single point (30 atoms, 18 k-points, spin-polarised): 7.9 min on 16 vCPUs (Intel Xeon).", "HSE06 DFPT permittivity and Born charges with their ground state (30 atoms, 18 k-points, further k-points of its own for the field's response, spin-polarised): 55 min on 32 vCPUs (Intel Xeon).", "Together these used 31 vCPU-hours."]}}